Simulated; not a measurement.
{"reaction": "[Ru(NH₃)₄(H₂O)₂]³⁺ + NH₃ ⇌ [Ru(NH₃)₅(H₂O)]³⁺ + H₂O", "what": "Binding of NH₃, to give Ru(III) with 5 × ammonia, at a net charge of +3", "ligand": {"name": "ammonia", "as_a_neutral_molecule": "NH₃", "SMILES_without_its_movable_protons,_and_with_its_donors_numbered": "[NH3:1]"}, "about": "An equilibrium in water at 25 °C and infinite dilution, of the sort that decides what wet etches, cleans and polishes dissolve and keep in solution. A complex here has one central atom, and is given in its lowest form found, with whatever number of bound waters that has. Ions and ligands are crossed to fill series, so many of these species would really precipitate, polymerise or react further, or form too slowly to be seen, and none of that is considered.", "series": ["Binding of NH₃, to give M(III) with 5 × ammonia, at a net charge of +3", "Binding of L, with a charge of 0, to give Ru(III) with 5 × L, at a net charge of +3", "Binding of NH₃, to give Ru(III) with n × ammonia, at a net charge of +3"], "method": {"solvent": "There are two models of the water, both inside a continuum. The fuller one gives each solute 12 explicit outer waters, beyond any that are bound to its centre. The other has no outer waters. The continuum has no hydrogen bonds, and hydrates small or highly charged ions too weakly, so without outer waters a reaction that neutralises charge is often too favourable by many powers of ten.", "structures": "The learned potential OrbMol-v2, with a cheap continuum and corrections from DFT, searched the number of bound waters, the donors, the protons' places, the shape and the conformation. The lowest forms were then relaxed in B3LYP-D4 by PySCF, in C-PCM water with SMD's radii, with def2-SVP on H to F, def2-TZVP on heavier atoms (less the main groups' f functions), and diffuse functions on N, chalcogens and halogens. They were ranked by their free energy in ωB97M-V, the main method, less 8 kJ/mol for each bound water, which is our estimate of its gain from outer waters. The lowest was given outer waters, as were any close second and any likely form with one or two more bound waters, which may last only among outer ones. The lowest of those was then taken, by that method and the potential's vibrations, or by DFT's own where those were in doubt. It's used in every method. The model with no outer waters uses the form from which that cluster was begun, which needn't be its own lowest. Except under its clusters, a species is described below as it is with no outer waters.", "outer_waters": "The learned potential searched about 250 arrangements of the outer waters on that form, and B3LYP-D4 relaxed the whole of the likeliest cluster in which the solute keeps its protons and ligands. Its vibrations are from one-sided differences of DFT's forces, less the potential's estimate of their anharmonic error. A solute X has the chemical potential of X(H₂O)₁₂, less that of (H₂O)₁₂ at a twelfth of the liquid's concentration. One minimum so stands for the liquid's many arrangements. Bound waters may come off as it relaxes, which leaves more than 12 outer ones, and those further ones are subtracted at water's own chemical potential. The solute's conformation isn't searched again among the waters, so it may keep an inner hydrogen bond that they would really open. A free ligand, or an ion with only water's ligands, usually has the mean of two or three independent searches. Any CCSD(T) value with outer waters is ωB97M-V's, plus what CCSD(T) changes in the reaction without them, in which each proton is for this counted as H₃O⁺ less H₂O. There is none if a species has another form among the waters.", "free_energies": "All methods share the terms for nuclear motion: a rigid rotor with B3LYP-D4's unscaled harmonic vibrations, from differences of its forces, with Grimme's free-rotor entropy for modes under about 100 cm⁻¹. Small imaginary wavenumbers, which waters' nearly free turns often give, count as real. The terms include the spin's multiplicity and the symmetry number, which for a complex and its clusters is that of its donors on the nearest ideal polyhedron, halved if it's chiral and its ligand isn't. A linear complex has the whole molecule's, if that is larger. Other forms, conformers and orbital degeneracy aren't counted. Solutes are at 1 mol/L, and water is the pure liquid.", "energies": "Final energies are single points by PySCF, in the def2-TZVPD basis with density fitting, in SMD's continuum of water at 25 °C, with SMD18's radii for Br and I and at least 2 Å for each metal. Elements past Kr have def2's scalar-relativistic core potentials, and there is no other relativity, no spin–orbit coupling and no counterpoise correction. The second continuum is C-PCM, with 1.2 times the van der Waals radii (1.32 Å for H, and at least 2.4 Å for metals) and no surface tensions. The values in a vacuum are on the same structures. There most ions with two or more negative charges don't bind their last electrons, which only the basis holds in. Open shells are unrestricted. Several fillings of the centre's open shell were tried where its levels lie close.", "water": "With outer waters, a water molecule's chemical potential is the step from (H₂O)₁₂ to (H₂O)₁₃, by the means of about 16 searches of each. Without them, it's that of one molecule in the continuum, at 55.34 mol/L.", "properties": "Charges, spins and Wiberg's bond orders are of ωB97M-V's orbitals in SMD, in intrinsic atomic orbitals that are built on the free atoms' Hartree–Fock orbitals. The frontier levels are that calculation's too, where the lowest empty one is often a diffuse state, and the dipole is about the centre of mass.", "tests": "Of 464 species that were searched again with twice the starts, 13 came out over 14 kJ/mol lower with outer waters, which is 2.5 powers of ten in a constant, and 13 as much higher. The largest fall was 25 kJ/mol. Of 925 searches of outer waters on ions that had several, 1 ended over 25 kJ/mol above their middle one, or the lower of two. Such a stray is left out, but wouldn't be noticed in a complex with a ligand, which nearly always has only one. In 189 reactions with no outer waters, ωB97M-V/def2-QZVPPD was 2.9 kJ/mol from the main method on average (4.2% of their free energies' mean size). In 189 reactions with no outer waters, ωB97M-V by Psi4 was 0.9 kJ/mol from the main method on average (1.3% of their free energies' mean size).", "runs": "The runs below include those on rival forms, whose warnings needn't apply to the forms that are used."}, "results": [{"model": "with 12 outer waters", "equation": "[Ru(NH₃)₄(H₂O)₂]³⁺ + NH₃ ⇌ [Ru(NH₃)₅(H₂O)]³⁺ + H₂O", "known_error": "Against 553 binding constants that were measured, or follow from measured constants, ωB97M-V's values with 12 outer waters were 2.5 powers of ten off on average (50% of their mean size), with a mean error of +1.8. The other methods' average misses were: PBE0-D3(BJ) 3.3, r²SCAN-D4 2.9, CCSD(T) 2.5 (on 131). Between like-charged cases that differ only in the ion or the ligand, the 2741 changes were off by 67% of their measured mean size, and 92% of the 1754 of a power of ten or more had the right sign. Within one oxidation state, the 2708 changes were off by 67% of their measured mean size, and 92% of the 1736 of a power of ten or more had the right sign. The check of ωB97M-V, whose marks were 2 powers of ten, 50% and 85%, was missed. For the 270 with a ligand that we class, like this one, as binding by one donor, the mean error was +0.3, with a standard deviation of 1.9. For the 23 with this ligand, the mean error was +1.3, with a standard deviation of 1.1. Too few have this case's charges or this ion to give an error for those.", "scatter": "Independent searches of one solute's outer waters scatter by about 6 kJ/mol, which here is a standard deviation of about 1.5 in the value.", "log₁₀ K of binding": {"ωB97M-V": 5.2, "PBE0-D3(BJ)": 4.2, "r²SCAN-D4": 3.5}, "agreement": "The 3 methods agree in sign, and span 1.7, or 33% of ωB97M-V's value. They share the structures and the model of the water, whose errors aren't in that spread."}, {"model": "with no outer waters", "equation": "[Ru(NH₃)₄(H₂O)₂]³⁺ + NH₃ ⇌ [Ru(NH₃)₅(H₂O)]³⁺ + H₂O", "known_error": "Against 553 binding constants that were measured, or follow from measured constants, ωB97M-V's values with no outer waters were 9.3 powers of ten off on average (185% of their mean size), with a mean error of +9.3. The other methods' average misses were: PBE0-D3(BJ) 10.0, r²SCAN-D4 10.1, LC-ωPBE-D3(BJ) 10.4, CCSD(T) 9.1 (on 188). Between like-charged cases that differ only in the ion or the ligand, the 2741 changes were off by 121% of their measured mean size, and 93% of the 1754 of a power of ten or more had the right sign. Within one oxidation state, the 2708 changes were off by 120% of their measured mean size, and 93% of the 1736 of a power of ten or more had the right sign. The check of ωB97M-V, whose marks were 2 powers of ten, 50% and 85%, was missed. For the 270 with a ligand that we class, like this one, as binding by one donor, the mean error was +6.9, with a standard deviation of 5.1. For the 23 with this ligand, the mean error was +3.0, with a standard deviation of 1.5. Too few have this case's charges or this ion to give an error for those.", "log₁₀ K of binding": {"ωB97M-V": 8.4, "PBE0-D3(BJ)": 9.3, "r²SCAN-D4": 8.2, "LC-ωPBE-D3(BJ)": 9.2}, "agreement": "The 4 methods agree in sign, and span 1.1, or 13% of ωB97M-V's value. They share the structures and the model of the water, whose errors aren't in that spread.", "in_another_continuum": {"ωB97M-V in C-PCM": 9.2}}], "free_energy's_parts_kJ_per_mol": {"ωB97M-V energy in a vacuum": -77.9, "ωB97M-V SMD solvation": 15.4, "B3LYP-D4 nuclear motion, with spin and symmetry": 14.6, "total with no outer waters": -47.9, "ωB97M-V change to the model with outer waters": 18.4, "total with 12 outer waters": -29.4}, "species": [{"species": "[Ru(NH₃)₄(H₂O)₂]³⁺", "spin": "doublet", "spins_tried": ["doublet"], "ωB97M-V_⟨S²⟩": 0.753, "coordination_number": 6, "shape": "octahedral", "opposite_each_other": ["H₂O and NH₃", "H₂O and NH₃", "NH₃ and NH₃"], "bonds_to_the_centre": [{"donor": "NH₃", "B3LYP-D4_lengths_Å": [2.071, 2.072, 2.122, 2.125], "ωB97M-V_bond_orders": [0.49, 0.49, 0.4, 0.4]}, {"donor": "H₂O", "B3LYP-D4_lengths_Å": [2.078, 2.082], "ωB97M-V_bond_orders": [0.34, 0.33]}], "ωB97M-V_charges_e": {"Ru": 1.28, "NH₃, on average": 0.32, "H₂O, on average": 0.23}, "ωB97M-V_spin_on_the_centre": 0.98, "most_positive_proton": {"on": "O", "ωB97M-V_charge_e": 0.452, "B3LYP-D4_bond_length_Å": 0.973}, "ωB97M-V_levels_eV": {"highest filled": -10.234, "lowest empty": -1.481}, "ωB97M-V_dipole_D": 2.22, "ωB97M-V_SMD_solvation_energy_kJ_per_mol": -1845.9, "B3LYP-D4_zero_point_energy_kJ_per_mol": 549.4, "symmetry_number": 2, "searched": {"relaxations by the learned potential": 660, "constitutions ranked by DFT": 8, "forms that DFT began to relax": 16}, "its_clusters_with_outer_waters": [{"hydrogen_bonds_given_to_the_outer_waters": 10, "hydrogen_bonds_taken_from_them": 0, "ωB97M-V_charge_on_them_e": 0.57, "B3LYP-D4_bonds_to_the_centre_Å": {"NH₃": [2.084, 2.085, 2.115, 2.129], "H₂O": [2.059, 2.061]}, "ωB97M-V_chemical_potential_less_that_with_no_outer_waters_kJ_per_mol": -32.6}]}, {"species": "NH₃", "spin": "singlet", "most_positive_proton": {"on": "N", "ωB97M-V_charge_e": 0.304, "B3LYP-D4_bond_length_Å": 1.023}, "ωB97M-V_most_negative_donor's_charge_e": -0.91, "ωB97M-V_levels_eV": {"highest filled": -10.225, "lowest empty": 1.528}, "ωB97M-V_dipole_D": 2.06, "ωB97M-V_SMD_solvation_energy_kJ_per_mol": -13.8, "B3LYP-D4_zero_point_energy_kJ_per_mol": 88.7, "symmetry_number": 3, "searched": {"relaxations by the learned potential": 88, "constitutions ranked by DFT": 1, "forms that DFT began to relax": 1}, "its_clusters_with_outer_waters": [{"hydrogen_bonds_given_to_the_outer_waters": 0, "hydrogen_bonds_taken_from_them": 1, "ωB97M-V_charge_on_them_e": -0.11, "ωB97M-V_chemical_potential_less_that_with_no_outer_waters_kJ_per_mol": 13.4}, {"hydrogen_bonds_given_to_the_outer_waters": 0, "hydrogen_bonds_taken_from_them": 1, "ωB97M-V_charge_on_them_e": -0.12, "ωB97M-V_chemical_potential_less_that_with_no_outer_waters_kJ_per_mol": 7.4}, {"hydrogen_bonds_given_to_the_outer_waters": 1, "hydrogen_bonds_taken_from_them": 1, "ωB97M-V_charge_on_them_e": -0.1, "ωB97M-V_chemical_potential_less_that_with_no_outer_waters_kJ_per_mol": 12.0}]}, {"species": "[Ru(NH₃)₅(H₂O)]³⁺", "spin": "doublet", "spins_tried": ["doublet"], "ωB97M-V_⟨S²⟩": 0.754, "coordination_number": 6, "shape": "octahedral", "opposite_each_other": ["H₂O and NH₃", "NH₃ and NH₃", "NH₃ and NH₃"], "bonds_to_the_centre": [{"donor": "NH₃", "B3LYP-D4_lengths_Å": [2.079, 2.116, 2.117, 2.118, 2.118], "ωB97M-V_bond_orders": [0.48, 0.41, 0.41, 0.41, 0.41]}, {"donor": "H₂O", "B3LYP-D4_lengths_Å": [2.071], "ωB97M-V_bond_orders": [0.34]}], "ωB97M-V_charges_e": {"Ru": 1.26, "NH₃, on average": 0.3, "H₂O": 0.23}, "ωB97M-V_spin_on_the_centre": 1.01, "most_positive_proton": {"on": "O", "ωB97M-V_charge_e": 0.453, "B3LYP-D4_bond_length_Å": 0.973}, "ωB97M-V_levels_eV": {"highest filled": -10.063, "lowest empty": -1.388}, "ωB97M-V_dipole_D": 1.18, "ωB97M-V_SMD_solvation_energy_kJ_per_mol": -1813.5, "B3LYP-D4_zero_point_energy_kJ_per_mol": 585.5, "symmetry_number": 4, "searched": {"relaxations by the learned potential": 660, "constitutions ranked by DFT": 8, "forms that DFT began to relax": 10}, "B3LYP-D4_harmonic_wavenumbers_cm⁻¹": "20i 58 75 104 135 141 165 174 176 199 213 215 223 229 274 316 438 444 445 455 469 495 695 701 714 737 755 757 764 790 796 818 835 1302 1310 1326 1330 1346 1575 1576 1582 1584 1585 1587 1590 1592 1600 1603 1607 3423 3430 3432 3432 3433 3518 3526 3527 3528 3528 3528 3537 3539 3539 3541 3715 3797", "B3LYP-D4_atoms_Å": "Ru 0.000 0.000 0.000; N 0.185 0.899 -1.909; H -0.623 1.464 -2.187; H 0.999 1.523 -1.941; H 0.328 0.212 -2.657; N -1.291 -1.433 -0.776; H -0.973 -2.394 -0.610; H -2.225 -1.361 -0.355; H -1.432 -1.336 -1.788; N -0.187 -0.900 1.906; H 0.373 -1.750 2.027; H 0.112 -0.251 2.642; H -1.154 -1.158 2.133; N -1.630 1.284 0.423; H -1.384 1.943 1.169; H -2.462 0.782 0.753; H -1.935 1.852 -0.374; N 1.635 -1.278 -0.422; H 1.721 -2.072 0.219; H 1.593 -1.673 -1.368; H 2.522 -0.766 -0.370; O 1.264 1.421 0.819; H 1.343 2.314 0.442; H 2.123 1.179 1.207", "its_clusters_with_outer_waters": [{"hydrogen_bonds_given_to_the_outer_waters": 12, "hydrogen_bonds_taken_from_them": 1, "ωB97M-V_charge_on_them_e": 0.46, "B3LYP-D4_bonds_to_the_centre_Å": {"NH₃": [2.079, 2.114, 2.117, 2.126, 2.131], "H₂O": [2.077]}, "ωB97M-V_chemical_potential_less_that_with_no_outer_waters_kJ_per_mol": -12.2}], "the_first_cluster's_B3LYP-D4_atoms_Å": "Ru 0.000 0.000 0.000; N 0.658 0.741 -1.867; H 0.129 0.331 -2.647; H 0.579 1.763 -1.919; H 1.642 0.516 -2.040; N -1.602 -0.985 -0.886; H -1.591 -1.983 -0.623; H -2.508 -0.609 -0.589; H -1.551 -0.958 -1.915; N -0.773 -0.790 1.805; H -0.638 -1.799 1.894; H -0.336 -0.366 2.627; H -1.785 -0.610 1.865; N -1.233 1.703 0.346; H -1.197 1.997 1.329; H -2.218 1.543 0.123; H -0.936 2.510 -0.210; N 1.283 -1.661 -0.338; H 1.249 -2.365 0.412; H 1.071 -2.165 -1.206; H 2.256 -1.352 -0.412; O 1.612 0.944 0.908; H 1.524 1.920 1.107; H 2.499 0.815 0.441; O 3.427 2.822 -2.026; H 3.378 2.625 -2.974; H 2.532 3.168 -1.788; O 0.049 -3.535 -2.490; H -0.446 -3.771 -1.669; H 0.248 -4.373 -2.933; O 1.233 3.509 1.512; H 1.983 3.953 1.936; H 0.587 3.301 2.234; O 0.920 3.696 -1.230; H 0.681 4.585 -1.532; H 0.987 3.757 -0.250; O -0.465 2.400 3.300; H -0.784 2.832 4.106; H 0.153 1.698 3.601; O -0.716 -1.208 -3.728; H -0.466 -2.106 -3.403; H -1.357 -1.357 -4.439; O -1.221 -3.816 -0.055; H -1.860 -4.520 0.128; H -0.554 -3.860 0.669; O 1.238 -2.389 4.106; H 0.489 -2.481 4.714; H 1.328 -1.419 3.960; O 3.785 0.625 -0.479; H 4.629 0.713 -0.010; H 3.727 1.417 -1.078; O 1.493 0.368 3.666; H 2.223 0.698 4.212; H 1.771 0.512 2.736; O -3.663 -0.237 1.292; H -4.044 0.580 1.650; H -4.329 -0.916 1.480; O 0.849 -3.759 1.775; H 1.400 -4.554 1.817; H 0.978 -3.295 2.642"}], "run_times": ["a search by a learned potential (OrbMol-v2, with a cheap continuum), with single points by B3LYP-D4 in C-PCM water in PySCF, 4 runs (23 to 27 atoms): 106 to 217 s each on 16 vCPUs (AMD EPYC, Intel Xeon).", "relaxation of the likeliest forms by B3LYP-D4 in C-PCM water, in PySCF, 4 runs (23 to 24 atoms): 1,022 to 1,947 s each on 8 vCPUs (AMD EPYC).", "a search by a learned potential (OrbMol-v2, with a cheap continuum), with single points and forces by B3LYP-D4 in C-PCM water in PySCF, 2 runs (23 to 27 atoms): 210 to 268 s each on 16 vCPUs (AMD EPYC, Intel Xeon).", "a search by a learned potential (OrbMol-v2, with a cheap continuum), with single points by B3LYP-D4 in C-PCM water in PySCF, 2 runs (3 to 4 atoms): 18 to 19 s each on 8 vCPUs (AMD EPYC, Intel Xeon).", "relaxation of the likeliest forms by B3LYP-D4 in C-PCM water, in PySCF, 2 runs (3 to 4 atoms): 17 to 23 s each on 4 vCPUs (AMD EPYC).", "vibrations by B3LYP-D4 in C-PCM water, in PySCF, 2 runs (3 to 4 atoms): 5 to 7 s each on 4 vCPUs (AMD EPYC).", "def2-TZVPD single points in PySCF, in four functionals in SMD water, and in ωB97M-V also in C-PCM and a vacuum, 9 runs (3 to 24 atoms): 11 to 595 s each on 4 vCPUs (AMD EPYC, Intel Xeon).", "vibrations by B3LYP-D4 in C-PCM water, in PySCF, 2 runs (23 to 24 atoms): 566 to 647 s each on 16 vCPUs (AMD EPYC).", "a search of outer waters by a learned potential (OrbMol-v2, with a cheap continuum), 5 runs (40 to 60 atoms): 514 to 1,251 s each on 32 vCPUs (AMD EPYC).", "relaxation with outer waters by B3LYP-D4 in C-PCM water, in PySCF, 5 runs (40 to 60 atoms): 252 to 2,097 s each on 16 vCPUs (AMD EPYC).", "vibrations with outer waters by B3LYP-D4 in C-PCM water, in PySCF, 11 runs (40 to 60 atoms): 763 to 2,420 s each on 32 vCPUs (AMD EPYC, Intel Xeon).", "def2-TZVPD single points in PySCF, in three functionals in SMD water, 2 runs (59 to 60 atoms): 1,735 to 3,157 s each on 16 vCPUs (AMD EPYC, Intel Xeon).", "def2-TZVPD single points in PySCF, in three functionals in SMD water, 3 runs (40 atoms): 663 to 699 s each on 8 vCPUs (AMD EPYC)."]}